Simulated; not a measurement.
{"formula": "SrGa3CmO7", "space_group": "Cmm2", "property": "relaxed structure and formation energy", "method": {"name": "r²SCAN", "program": "dft", "known_error": "On compounds of Pa to Cm in our tests, with or without rVV10, it missed over 50 measured formation enthalpies by 0.07 to 0.08 eV per atom and 147 volumes by 2.2% on average."}, "notes": ["DFT took every step of the relaxation. No distortion of lower symmetry was looked for, except any that an order of spins or orbitals brings, so the crystal may be unstable against one.", "The values with spin–orbit coupling rest on a further run, with no atom moved and the spins started along c. All the others leave it out. With Pa to Cm we haven't tested the coupling's effect on the formation energy against measurement, and it can differ much between functionals and between programs.", "The hull is built from a list of measured and predicted phases of these elements, in the same method. Most of those were relaxed by a learned potential and then loosely by DFT, which in a few left the potential's cell as it was.", "In our tests the cohesive energies of Th to Cm missed by up to 1 eV per atom.", "The density takes Cm's mass number as 247.", "A label such as Ga1 counts that element's sites, in the structure's order.", "Our list of phases has no other structure of this formula, so none was compared.", "Nearly all the compounds of Cm from which the hull is built are copies of like elements' compounds, so a missing competing phase is likelier than usual.", "Curium has no stable isotope, so this crystal is radioactive.", "The gap in r²SCAN is typically 20 to 30% too narrow, by our tests.", "With spin–orbit coupling a gap in r²SCAN is usually too narrow, so it needn't be nearer the real one than the gap without.", "r²SCAN can choose the wrong magnetic order, or give one to a crystal that really has none."], "values": {"formation_energy_eV_per_atom": -2.619, "energy_above_hull_meV_per_atom": 3, "cohesive_energy_eV_per_atom": 5.45, "band_gap_eV": 3.23, "gap_is_direct": false, "least_direct_gap_eV": 3.32, "density_g_per_cm3": 6.44, "volume_Å3_per_atom": 14.08, "magnetic_order": "antiferromagnetic", "kind_of_order_is_decided_in_this_method": true, "net_moment_μB_per_formula_unit": 0.0, "formation_energy_with_spin_orbit_eV_per_atom": -2.611, "band_gap_with_spin_orbit_eV": 2.69, "dimensions_of_bonding": 3, "is_polar": true, "nearest_neighbours_Å": {"Ga–O": 1.79, "Cm–O": 2.36, "Sr–O": 2.54}, "neighbours": {"Sr": "8 O at 2.54 to 2.96 Å", "Ga1, Ga2 and Ga3": "4 O at 1.79 to 1.87 Å [GaO₄, with angles of 97 to 121°]", "Cm": "8 O (6 at 2.36 to 2.52 and 2 at 2.91 Å)", "O1": "2 Ga at 1.82 Å (131° apart) and 2 Sr at 2.54 Å", "O2": "2 Ga at 1.85 Å (121° apart) and 2 Cm at 2.43 Å", "O3": "1 Ga at 1.79 Å, 1 Cm at 2.36 Å and 2 Sr at 2.71 Å", "O4": "1 Ga at 1.81 Å, 2 Cm at 2.52 Å and 1 Sr at 2.61 Å", "O5": "2 Ga at 1.83 and 1.84 Å (114° apart), 1 Sr at 2.55 Å and 1 Cm at 2.91 Å", "O6": "2 Ga at 1.85 and 1.87 Å (112° apart), 1 Cm at 2.43 Å and 1 Sr at 2.96 Å"}, "shortest_distances_of_other_pairs_Å": {"Ga–Ga": 3.07, "Ga–Cm": 3.22, "Sr–Ga": 3.29, "Cm–Cm": 3.63, "Sr–Sr": 3.68}, "lowest_mixture_of_other_formulas": [{"formula": "SrGa2O4", "space_group": "P2_1/c", "share_of_atoms": 0.583, "formation_energy_eV_per_atom": -2.46, "structure_is_from": "the Materials Project"}, {"formula": "Ga5Cm3O12", "space_group": "Ia-3d", "share_of_atoms": 0.278, "formation_energy_eV_per_atom": -2.679, "structure_is_by_analogy": true}, {"formula": "GaCm3O6", "space_group": "Cmc2_1", "share_of_atoms": 0.139, "formation_energy_eV_per_atom": -3.188, "structure_is_by_analogy": true}], "energy_above_that_mixture_meV_per_atom": 3}, "structure": {"cell": {"a": 11.242, "b": 11.367, "c": 5.29}, "sites": [["Sr", "4e", 0, 0.1617, 0], ["Ga", "4c", 0.25, 0.25, 0.4941], ["Ga", "4d", 0.1472, 0, 0.5258], ["Ga", "4e", 0, 0.3581, 0.4565], ["Cm", "4d", 0.3387, 0, 0.9785], ["O", "2a", 0, 0, 0.6693], ["O", "2b", 0, 0.5, 0.2851], ["O", "4d", 0.1533, 0, 0.1869], ["O", "4e", 0, 0.3713, 0.7971], ["O", "8f", 0.1267, 0.2915, 0.2877], ["O", "8f", 0.2195, 0.1231, 0.702]], "relaxed_in": "r²SCAN", "before_relaxation": {"source": "a guess, made by putting other elements into another crystal's structure, with its cell estimated from like compounds, by learned potentials and a fit to DFT's volumes", "space_group": "Cmm2", "cell": {"a": 11.256, "b": 11.299, "c": 5.292}, "sites": [["Sr", "4e", 0, 0.1618, 0], ["Ga", "4c", 0.25, 0.25, 0.4915], ["Ga", "4d", 0.1465, 0, 0.5244], ["Ga", "4e", 0, 0.3583, 0.4559], ["Cm", "4d", 0.3383, 0, 0.9781], ["O", "2a", 0, 0, 0.6715], ["O", "2b", 0, 0.5, 0.2794], ["O", "4d", 0.1524, 0, 0.1859], ["O", "4e", 0, 0.3717, 0.796], ["O", "8f", 0.1268, 0.2923, 0.2845], ["O", "8f", 0.2195, 0.1233, 0.7015]]}}, "notes_on_the_results": {"notes": ["Through its 8 O, Sr shares a face with 1 Sr, edges with 3 Ga and 4 Cm, and corners with 7 Ga. Through its 4 O, Ga1 shares corners with 4 Sr, 4 Ga (Ga–O–Ga 112 to 114°) and 4 Cm. Through its 4 O, Ga2 shares edges with 2 Sr and 1 Cm, and corners with 2 Sr, 3 Ga (Ga–O–Ga 112 to 131°) and 1 Cm. Through its 4 O, Ga3 shares edges with 1 Sr and 2 Cm, and corners with 1 Sr, 3 Ga (Ga–O–Ga 114 to 121°) and 2 Cm. Through its 8 O, Cm shares a face with 1 Cm, edges with 4 Sr and 3 Ga, and corners with 7 Ga.", "The formation energy is relative to fcc Sr (ferromagnetic in r²SCAN, unlike the real metal; the moments lower that metal by about 8 meV per Sr atom), α-Ga, antiferromagnetic distorted double hcp Cm and O₂ molecules.", "The relaxed crystal is itself among the listed phases, one built by analogy with a form of SrPrGa₃O₇.", "The band gap is indirect, from the zone-boundary point k = (0, 1, 0) to Γ. The least direct gap lies at Γ. Here k is in the reciprocal axes of the conventional cell."]}, "run_times": {"relaxation_and_ground_state": ["r²SCAN single point, 9 runs (spin-polarised): from 52 s (24 atoms, 16 k-points, light settings) to 3.3 min (48 atoms, 8 k-points, light settings) on 4 vCPUs (Intel Xeon), summing to 18 min.", "r²SCAN single point, 6 runs (spin-polarised): from 25 s (48 atoms, 8 k-points, light settings) to 97 s (24 atoms, 128 k-points) on 16 vCPUs (Intel Xeon), summing to 5.7 min.", "r²SCAN relaxation (24 atoms, 24 k-points, spin-polarised, 7 steps): 91 s on 16 vCPUs (Intel Xeon).", "r²SCAN single point with band energies, 3 runs (24 atoms, spin-polarised): from 53 s (16 k-points, bands at 14 k-points) to 3.4 min (128 k-points, bands at 86 k-points) on 16 vCPUs (Intel Xeon), summing to 6.2 min.", "r²SCAN+SOC single point with band energies, 2 runs (24 atoms, 16 k-points): 4.7 min (bands at 14 k-points) and 24 min (with a search for the band edges over many further k-points) on 16 vCPUs (Intel Xeon).", "Together these used 12 vCPU-hours."]}}